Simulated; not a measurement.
{"series": "Ions by the loss of hmds from InEtₙ(hmds), in the gas", "what_changes": "the number of Et ligands, n", "about": "These values are gathered from the members' own records, and the series may have further members that aren't given here. A pair of members is compared in the methods that have both. The methods disagree on it if two put it in opposite orders, each by more than any stated margin, and it's otherwise too close to tell if one is within that margin. Signs are counted likewise. A percentage is null where the mean size is within the margin. Agreement between methods doesn't show that they're right.", "quantities": [{"quantity": "the threshold at 0 K of dissociative attachment, with the electron on what is lost, in eV", "methods_and_checks": ["A threshold is the least energy that an electron has to bring for the parts at rest, with no barrier or resonance calculated, and a negative one means that the step gives out energy. Single points in PySCF, in a triple-zeta basis with diffuse functions (quadruple zeta for CCSD(T)), on ωB97X-D3(BJ) structures, with a shared spin–orbit shift and, unless the value is vertical, zero-point energy. A member may never have been made. Each ion has the lowest form that any start reached. Other isomers weren't searched for, and may lie lower. Thresholds of attachment aren't checked against measurements."], "members": [{"member": "e⁻ + In(hmds) → In + hmds⁻", "ωB97M-V": 0.89, "PBE0-D3(BJ)": 0.96, "r²SCAN-D4": 0.91, "B2GP-PLYP-D3(BJ)": 1.11}, {"member": "e⁻ + InEt(hmds) → InEt + hmds⁻", "ωB97M-V": -0.48, "PBE0-D3(BJ)": -0.36, "r²SCAN-D4": -0.32, "B2GP-PLYP-D3(BJ)": -0.4}, {"member": "e⁻ + InEt2(hmds) → InEt2 + hmds⁻", "ωB97M-V": 1.1, "PBE0-D3(BJ)": 1.07, "r²SCAN-D4": 0.92, "B2GP-PLYP-D3(BJ)": 1.19}], "agreement": {"margin": 0.05, "all methods": {"on_each_member's_sign": {"agree": 3, "disagree": 0}, "on_each_pair's_order": {"agree": 2, "disagree": 0, "too_close_to_tell": 1}}, "PBE0-D3(BJ) against ωB97M-V": {"on_each_member's_sign": {"agree": 3, "disagree": 0}, "on_each_pair's_order": {"agree": 3, "disagree": 0}, "mean_difference": 0.0533, "mean_absolute_difference_as_percent_of_the_mean_size": 8.9, "mean_absolute_difference_in_changes_between_members_as_percent_of_their_mean_size": 9.5}, "r²SCAN-D4 against ωB97M-V": {"on_each_member's_sign": {"agree": 3, "disagree": 0}, "on_each_pair's_order": {"agree": 2, "disagree": 0, "too_close_to_tell": 1}, "mean_difference": 0.0, "mean_absolute_difference_as_percent_of_the_mean_size": 14.6, "mean_absolute_difference_in_changes_between_members_as_percent_of_their_mean_size": 21.5}, "B2GP-PLYP-D3(BJ) against ωB97M-V": {"on_each_member's_sign": {"agree": 3, "disagree": 0}, "on_each_pair's_order": {"agree": 3, "disagree": 0}, "mean_difference": 0.13, "mean_absolute_difference_as_percent_of_the_mean_size": 15.8, "mean_absolute_difference_in_changes_between_members_as_percent_of_their_mean_size": 8.9}}}, {"quantity": "the threshold at 0 K of dissociative ionisation, in eV", "methods_and_checks": ["A threshold is the least energy that an electron has to bring for the parts at rest, with no barrier or resonance calculated, and a negative one means that the step gives out energy. Single points in PySCF, in a triple-zeta basis with diffuse functions (quadruple zeta for CCSD(T)), on ωB97X-D3(BJ) structures, with a shared spin–orbit shift and, unless the value is vertical, zero-point energy. A member may never have been made. Each ion has the lowest form that any start reached. Other isomers weren't searched for, and may lie lower. The check that follows covers only the members that are marked as within it. On 16 measured thresholds of dissociative ionisation (of halomethanes, three hydrides and three carbonyls), ωB97M-V is off by a mean of 0.25 eV (2.1%), which passes the limit of 3% that was set beforehand, as do its trends."], "members": [{"member": "e⁻ + In(hmds) → In⁺ + hmds + 2 e⁻", "ωB97M-V": 9.26, "PBE0-D3(BJ)": 9.22, "r²SCAN-D4": 9.27, "B2GP-PLYP-D3(BJ)": 9.46}, {"member": "e⁻ + InEt(hmds) → InEt⁺ + hmds + 2 e⁻", "ωB97M-V": 9.08, "PBE0-D3(BJ)": 8.9, "r²SCAN-D4": 8.9, "B2GP-PLYP-D3(BJ)": 9.1}, {"member": "e⁻ + InEt2(hmds) → InEt2⁺ + hmds + 2 e⁻", "ωB97M-V": 9.39, "PBE0-D3(BJ)": 9.15, "r²SCAN-D4": 9.1, "B2GP-PLYP-D3(BJ)": 9.44}], "agreement": {"margin": 0.05, "all methods": {"on_each_member's_sign": {"agree": 3, "disagree": 0}, "on_each_pair's_order": {"agree": 2, "disagree": 1}}, "PBE0-D3(BJ) against ωB97M-V": {"on_each_member's_sign": {"agree": 3, "disagree": 0}, "on_each_pair's_order": {"agree": 2, "disagree": 1}, "mean_difference": -0.153, "mean_absolute_difference_as_percent_of_the_mean_size": 1.7, "mean_absolute_difference_in_changes_between_members_as_percent_of_their_mean_size": 64.5}, "r²SCAN-D4 against ωB97M-V": {"on_each_member's_sign": {"agree": 3, "disagree": 0}, "on_each_pair's_order": {"agree": 2, "disagree": 1}, "mean_difference": -0.153, "mean_absolute_difference_as_percent_of_the_mean_size": 1.7, "mean_absolute_difference_in_changes_between_members_as_percent_of_their_mean_size": 96.8}, "B2GP-PLYP-D3(BJ) against ωB97M-V": {"on_each_member's_sign": {"agree": 3, "disagree": 0}, "on_each_pair's_order": {"agree": 2, "disagree": 0, "too_close_to_tell": 1}, "mean_difference": 0.09, "mean_absolute_difference_as_percent_of_the_mean_size": 1.0, "mean_absolute_difference_in_changes_between_members_as_percent_of_their_mean_size": 58.1}}}, {"quantity": "the threshold at 0 K of dissociative attachment, with the electron on what remains, in eV", "methods_and_checks": ["A threshold is the least energy that an electron has to bring for the parts at rest, with no barrier or resonance calculated, and a negative one means that the step gives out energy. Single points in PySCF, in a triple-zeta basis with diffuse functions (quadruple zeta for CCSD(T)), on ωB97X-D3(BJ) structures, with a shared spin–orbit shift and, unless the value is vertical, zero-point energy. A member may never have been made. Each ion has the lowest form that any start reached. Other isomers weren't searched for, and may lie lower. Thresholds of attachment aren't checked against measurements."], "members": [{"member": "e⁻ + In(hmds) → In⁻ + hmds", "note": "One determinant may give only part of the spin–orbit lowering of the free In⁻, so thresholds that produce it may be too high.", "ωB97M-V": 3.26, "PBE0-D3(BJ)": 3.02, "r²SCAN-D4": 2.9, "B2GP-PLYP-D3(BJ)": 3.5}, {"member": "e⁻ + InEt(hmds) → InEt⁻ + hmds", "ωB97M-V": 1.96, "PBE0-D3(BJ)": 1.79, "r²SCAN-D4": 1.76, "B2GP-PLYP-D3(BJ)": 2.06}, {"member": "e⁻ + InEt2(hmds) → InEt2⁻ + hmds", "ωB97M-V": 2.43, "PBE0-D3(BJ)": 2.32, "r²SCAN-D4": 2.17, "B2GP-PLYP-D3(BJ)": 2.56}], "agreement": {"margin": 0.05, "all methods": {"on_each_member's_sign": {"agree": 3, "disagree": 0}, "on_each_pair's_order": {"agree": 3, "disagree": 0}}, "PBE0-D3(BJ) against ωB97M-V": {"on_each_member's_sign": {"agree": 3, "disagree": 0}, "on_each_pair's_order": {"agree": 3, "disagree": 0}, "mean_difference": -0.173, "mean_absolute_difference_as_percent_of_the_mean_size": 6.8, "mean_absolute_difference_in_changes_between_members_as_percent_of_their_mean_size": 10.0}, "r²SCAN-D4 against ωB97M-V": {"on_each_member's_sign": {"agree": 3, "disagree": 0}, "on_each_pair's_order": {"agree": 3, "disagree": 0}, "mean_difference": -0.273, "mean_absolute_difference_as_percent_of_the_mean_size": 10.7, "mean_absolute_difference_in_changes_between_members_as_percent_of_their_mean_size": 12.3}, "B2GP-PLYP-D3(BJ) against ωB97M-V": {"on_each_member's_sign": {"agree": 3, "disagree": 0}, "on_each_pair's_order": {"agree": 3, "disagree": 0}, "mean_difference": 0.157, "mean_absolute_difference_as_percent_of_the_mean_size": 6.1, "mean_absolute_difference_in_changes_between_members_as_percent_of_their_mean_size": 10.8}}}]}